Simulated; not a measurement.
{"capacitor": "A film of tetragonal (P4mm) BaTiO₃ (001), 17 cation planes thick, ending in TiO₂, at the polar bulk's lattice, between V(001) electrodes", "method": "Plane-wave PAW r²SCAN+rVV10 and HSE06 in VASP, in a shorted, periodic stack, from interfaces that the learned potential PET-MAD proposed.", "no_result": "The electrons didn't reach self-consistency. ", "run_times": ["search for an interface's structure with the learned potential PET-MAD, 2 runs (30 atoms): 21 to 22 s each on 8 vCPUs (Intel Xeon).", "first relaxation of a capacitor with the learned potential PET-MAD (55 atoms): 18 s on 8 vCPUs (Intel Xeon).", "PBEsol single points of a capacitor, and of a crystal that repeats its film's middle, in Quantum ESPRESSO (55 atoms): 832 s on 32 vCPUs (AMD EPYC)."]}